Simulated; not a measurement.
{"formula": "KInBr3", "space_group": "P-3", "property": "spin–orbit splittings at the band edges", "method": {"name": "r²SCAN with spin–orbit coupling", "program": "dft", "known_error": "In our tests on 11 semiconductors with no atom heavier than tellurium, r²SCAN's split-off energies were typically 5% under the measured ones (in Carrier and Wei, arXiv:cond-mat/0403409), while its gaps are usually too narrow, and its spin splittings have had only one test against measurement (Sakano et al., arXiv:1205.3005)."}, "notes": ["The bands, and so the gap, were made self-consistent with spin–orbit coupling, with no atom moved.", "The crystal has an inversion, which with time reversal keeps every level twofold, so no band's spins are split.", "The remaining notes are on the crystal's structure and ground state.", "The gap of a halide in r²SCAN+rVV10 is typically 25 to 35% too narrow, by our tests."], "values": {"r²SCAN_gap_without_the_coupling_eV": 2.82, "r²SCAN_gap_with_the_coupling_eV": 2.81, "valence_top_at": "Γ", "conduction_bottom_at": "A", "valence_spin_splitting_meV": 0, "valence_spin_splitting_coefficient_α_eV_Å": 0, "conduction_spin_splitting_meV": 0, "conduction_spin_splitting_coefficient_α_eV_Å": 0}, "structure": {"cell": {"a": 8.469, "c": 10.733}, "sites": [["K", "2c", 0, 0, 0.2379], ["K", "2d", "1/3", "2/3", 0.3714], ["In", "2d", "1/3", "2/3", 0.7428], ["In", "2d", "1/3", "2/3", 0.997], ["Br", "6g", 0.086, 0.3898, 0.1243], ["Br", "6g", 0.0956, 0.3811, 0.6193]], "relaxed_in": "r²SCAN+rVV10", "starting_structure": "a calculated one from the Materials Project"}, "ground_state": {"method": "r²SCAN+rVV10", "program": "dft", "energy_above_hull_meV_per_atom": 0, "magnetic_order": "none"}, "notes_on_the_results": {"notes": ["Without the coupling, neither edge is a threefold level that lies clear of the other bands, so no split-off energy is given."]}, "run_times": {"this_property": ["r²SCAN single point (20 atoms, 18 k-points): 10 s on 4 vCPUs (AMD EPYC).", "r²SCAN single point (20 atoms, 72 k-points): 9 s on 16 vCPUs (AMD EPYC).", "r²SCAN single point with band energies, 2 runs (20 atoms, 18 k-points): 9 s (bands at 14 k-points) and 15 s (bands at 37 k-points) on 16 vCPUs (AMD EPYC).", "r²SCAN single point with band energies (20 atoms, 18 k-points, bands at 7 k-points): 14 s on 4 vCPUs (AMD EPYC).", "r²SCAN+SOC single point with band energies (20 atoms, 18 k-points, with a search for the band edges over many further k-points): 16 s on 16 vCPUs (AMD EPYC).", "Together these used 15 vCPU-minutes."]}}